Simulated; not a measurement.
{"material": "A free film of monoclinic (P2₁/c) ZrO2 with (101) faces, 5 layers of cations thick, at its crystal's own lattice, bare", "series": ["A free film of monoclinic (P2₁/c) ZrO2 with (101) faces, at its crystal's own lattice, bare. What changes is the thickness.", "A free film of ZrO2 with faces that come from the fluorite cube's {110}, 5 layers of cations thick, at its crystal's own lattice, bare. What changes is the phase and its face.", "A free film of a compound in the phase monoclinic (P2₁/c) with (101) faces, 5 layers of cations thick, at its crystal's own lattice, bare. What changes is the compound."], "method": "Plane-wave PAW DFT in VASP 6.6.1, with static nuclei and a 600 eV cutoff, on a neutral periodic film of Zr10O20 with 14 Å of vacuum and a dipole correction. It was cut from the crystal's r²SCAN+rVV10 structure (indexed on a cell of 5.130, 5.234 and 5.291 Å at 90.0°, 99.1° and 90.0°), with a face of 5.234 × 7.933 Å at 90.0°. Energies are on a 2×1 k-mesh that is shifted off Γ. Levels are on a 2×2 one with Γ, which can miss a band's edge, and so are HSE06's energies, as differences from r²SCAN+rVV10's. One-shot HSE06 is HSE06's energy and levels on r²SCAN+rVV10's orbitals, without self-consistency. There is no vibrational energy, substrate or electrode. The learned potential PET-MAD, with an electrostatic term of ours, relaxed 1053 arrangements of a face on 4 cuts of the crystal, with the inside held, and then 67 whole films. It also relaxed 7 starts made from the forms that like films take at another thickness or strain, in a smaller cell or in a like compound. With steps from PET-MAD, r²SCAN+rVV10 relaxed 2 structures, and this is the lowest that keeps the phase. The others ended +0.01 eV from it. No larger cell was searched, and no other phase unless this film or a like one fell into it. Every atom was free, with no symmetry. The other functionals' values are single points on that structure and on its crystal's. By our own marks, a film keeps its phase if at most a twentieth of its middle layers' bonds break, as few are new, and as vectors they lie within 0.42 Å of the crystal's on average. A bond that moves by over 1.2 Å counts as broken.", "known_errors": ["r²SCAN+rVV10's bare surface energies, as means over Wulff shapes, against 17 measured on oxides, nearly all by calorimetry on powders: 28% off on average (our mark is 25%), and 7 are too large in size; the changes between them are 79% off (mark 50%), and 37 of 49 go the right way. This missed our marks. The measurements disagree too: monoclinic ZrO2 has 3.45 J/m² by its heat of solution (Radha et al., 2009), and 1.93 by that of adsorbing water (Drazin and Castro, 2015).", "r²SCAN+rVV10's shifts of the outer atoms, against 18 from diffraction on TiO2, Al2O3, MgO and ZnO: 64% off on average (our mark is 40%), and 12 are too large in size; 16 of 18 have the right sign. This missed our marks.", "The crystals' ionisation energies in HSE06, one-shot or self-consistent, against 9 from photoemission on oxides and GaN: 7% off on average (our mark is 10%), and 3 are too large in size; the changes between them are 71% off (mark 50%), and 24 of 27 go the right way. This missed our marks.", "A search with twice the effort, from another seed, found a lower form, by over 0.02 J/m², in 0 of 40 bare films that keep their phase. The largest gain was 0.00 J/m², or 0% of their mean surface energy.", "The records give the forms so found, but a film with no such start may have missed as much.", "In PBEsol, Quantum ESPRESSO's energies for each area differ from VASP's by 1.1% on average, in 82 of our bare films.", "On average over the 319 of our bare ZrO2 films that had both, one-shot HSE06 differs from self-consistent HSE06 by 0.2% in the energy for each area, +0.05 eV (+0.6%) in the ionisation energy and +0.12 eV (+2.4%) in the gap."], "thickness_at_the_crystal's_density_nm": 0.84, "r²SCAN+rVV10_phase": "Of the 42 bonds that its middle has as cut, it has broken 2, and it has made 0 new. As vectors they lie 0.34 Å from the crystal's. The coordination there is 6.7. So it keeps its phase.", "energies": {"about": "The film's energy over that of its crystal, for the area of its two faces, so it's their mean.", "surface_energy_J_per_m2": {"r²SCAN+rVV10": 1.912, "r²SCAN": 1.681, "PBEsol": 1.599, "LDA": 1.858, "one-shot HSE06": 1.557, "HSE06": 1.558, "spread_as_percent_of_the_main_value": 19}, "the_compound's_usual_phase": "monoclinic (P2₁/c)", "the_film's_energy_over_that_phase's_crystal_meV_per_cation": {"r²SCAN+rVV10": 990.7, "r²SCAN": 871.3, "PBEsol": 828.8, "LDA": 962.9, "one-shot HSE06": 806.9, "HSE06": 807.4}}, "r²SCAN+rVV10_stress": {"about": "The film's stress beyond its crystal's, as the mean of its two faces. It's positive where a face would shrink, and x is along the cell's first axis.", "surface_stress_N_per_m": {"xx": 1.75, "yy": 0.33, "xy": 1.0}}, "levels_eV": {"the_top's_vacuum_over_the_bottom's": {"r²SCAN+rVV10": 0.0, "r²SCAN": 0.0, "PBEsol": 0.0, "LDA": 0.0, "HSE06": 0.0}, "about_the_edges": "Against the vacuum beside each face. The film's own edges are its last filled and first empty levels, wherever in the film they lie. The crystal's edges are those of the bulk, placed by the mean potential at the middle layers' cations, so they leave out surface states and confinement.", "the_film's_own_edges": {"r²SCAN+rVV10": {"top": {"ionisation_energy": 6.61, "electron_affinity": 2.18}, "bottom": {"ionisation_energy": 6.6, "electron_affinity": 2.17}, "gap": 4.43}, "one-shot HSE06": {"top": {"ionisation_energy": 7.36, "electron_affinity": 1.72}, "bottom": {"ionisation_energy": 7.36, "electron_affinity": 1.71}, "gap": 5.65}, "HSE06": {"top": {"ionisation_energy": 7.31, "electron_affinity": 1.75}, "bottom": {"ionisation_energy": 7.31, "electron_affinity": 1.75}, "gap": 5.55}}, "the_crystal's_edges": {"r²SCAN+rVV10": {"top": {"ionisation_energy": 6.46, "electron_affinity": 2.32}, "bottom": {"ionisation_energy": 6.46, "electron_affinity": 2.32}, "gap": 4.14}, "one-shot HSE06": {"top": {"ionisation_energy": 7.2, "electron_affinity": 1.88}, "bottom": {"ionisation_energy": 7.19, "electron_affinity": 1.88}, "gap": 5.31}, "HSE06": {"top": {"ionisation_energy": 7.13, "electron_affinity": 1.91}, "bottom": {"ionisation_energy": 7.13, "electron_affinity": 1.91}, "gap": 5.22}}}, "r²SCAN+rVV10_structure": {"about": "Coordinations are Hoppe's effective ones, with their weighted bond lengths. An anion's charge is Bader's, with its hydrogens'. A face's anions are those down to 1.2 Å under its outer layer of cations.", "space_group_within_0.05_A": "P-1", "its_cut_leaves_two_like_faces": true, "the_crystal": {"coordination": 6.7, "bond_A": 2.143, "bader_charge_e": 2.67, "anions": ["4 O on 3 cations at 2.10 Å, -1.31 e", "4 O on 4 cations at 2.21 Å, -1.36 e"]}, "layers_of_cations_from_the_top": {"coordination": [4.8, 5.7, 6.7, 5.7, 4.8], "bond_A": [2.038, 2.117, 2.147, 2.117, 2.038], "bader_charge_e": [2.57, 2.66, 2.66, 2.66, 2.57]}, "spacings_between_them_A": [1.226, 1.965, 1.966, 1.225], "their_changes_from_the_crystal's_percent": [-27.4, 16.3, 16.4, -27.5], "each_face's_anions_and_any_foreign_ones_inside": {"top": ["2 O on 2 cations at 1.99 Å, -1.27 e", "2 O on 3 cations at 2.14 Å, -1.32 e", "1 O on 4 cations at 2.18 Å, -1.37 e"], "bottom": ["2 O on 2 cations at 1.99 Å, -1.27 e", "2 O on 3 cations at 2.14 Å, -1.32 e", "1 O on 4 cations at 2.18 Å, -1.37 e"]}, "cell_A": [[5.234, 0.0, 0.0], [0.0, 7.933, 0.0], [0.0, 0.0, 21.7]], "fractional_positions": {"O": "0.7024 0.4616 0.6777; 0.2094 0.8302 0.6684; 0.2644 0.2386 0.6617; 0.7267 0.8555 0.6433; 0.2408 0.5754 0.5933; 0.7768 0.1835 0.5898; 0.7491 0.5903 0.5665; 0.1829 0.9906 0.5645; 0.2354 0.3092 0.5255; 0.6869 0.9258 0.5113; 0.3132 0.7216 0.4887; 0.7645 0.3382 0.4746; 0.8170 0.6568 0.4355; 0.2509 0.0572 0.4335; 0.2231 0.4640 0.4103; 0.7592 0.0721 0.4067; 0.2733 0.7920 0.3567; 0.7357 0.4088 0.3383; 0.7905 0.8173 0.3317; 0.2977 0.1859 0.3223", "Zr": "0.9318 0.6394 0.6489; 0.0306 0.0466 0.6452; 0.5005 0.3571 0.6055; 0.4536 0.8053 0.5757; 0.0528 0.5243 0.5016; 0.9472 0.1232 0.4984; 0.5464 0.8422 0.4243; 0.4996 0.2904 0.3945; 0.9694 0.6009 0.3548; 0.0682 0.0081 0.3511"}}, "run_times": ["a crystal's r²SCAN+rVV10 relaxation in VASP, with steps from PET-MAD, 10 runs (12 to 24 atoms): 274 to 1,537 s each on 16 vCPUs (AMD EPYC, Intel Xeon).", "a search of the faces with the learned potential PET-MAD, 4 runs (30 atoms): 198 to 452 s each on 16 vCPUs (AMD EPYC).", "a film's r²SCAN+rVV10 relaxation in VASP, with steps from PET-MAD, 2 runs (30 atoms): 292 s each on 16 vCPUs (Intel Xeon).", "relaxations with the learned potential PET-MAD, 2 runs (30 atoms): 25 to 54 s each on 8 vCPUs (AMD EPYC).", "a film's single points in VASP, in r²SCAN+rVV10, r²SCAN, PBEsol and the LDA, with Bader's charges by critic2 (30 atoms): 373 s on 16 vCPUs (AMD EPYC).", "a film's one-shot HSE06 single point in VASP, after one in r²SCAN+rVV10 (30 atoms): 469 s on 16 vCPUs (Intel Xeon).", "a film's HSE06 single point in VASP, after one in r²SCAN+rVV10 (30 atoms): 1,236 s on 32 vCPUs (Intel Xeon).", "a crystal's single points in VASP, in r²SCAN+rVV10, r²SCAN, PBEsol and the LDA, with Bader's charges by critic2 (12 atoms): 164 s on 8 vCPUs (Intel Xeon).", "a crystal's one-shot HSE06 single point in VASP, after one in r²SCAN+rVV10, 2 runs (12 atoms): 175 to 197 s each on 8 vCPUs (AMD EPYC, Intel Xeon).", "a crystal's HSE06 single point in VASP, after one in r²SCAN+rVV10, 2 runs (12 atoms): 811 to 1,148 s each on 32 vCPUs (AMD EPYC).", "a crystal's single points in VASP, in r²SCAN+rVV10, r²SCAN, PBEsol and the LDA, with Bader's charges by critic2 (12 atoms): 179 s on 16 vCPUs (AMD EPYC).", "a crystal's r²SCAN+rVV10 relaxation in VASP, with steps from PET-MAD, 2 runs (12 atoms): 330 to 446 s each on 8 vCPUs (Intel Xeon)."]}